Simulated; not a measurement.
{"material": "amorphous Al₅₅Hf₄₅ oxynitride with 20% N", "family": "amorphous high-κ oxides", "design": {"base": "Al", "second": "Hf", "second_percent": 45, "third": null, "third_percent": 0, "fourth": null, "fourth_percent": 0, "nitrogen": 20}, "nominal_atomic_percent": {"Al": 21.42, "Hf": 17.52, "N": 12.21, "O": 48.85}, "method": "One cell of this glass, which learned potentials quenched from the melt and DFT then relaxed. One cell's values scatter about the glass's. Springs kept the hot anions from pairing. So fast a quench leaves more disorder than a real glass has, and the composition may really crystallise or unmix. VASP then calculated the cells in r²SCAN+rVV10 at one k-point, without spin. A cell counts as relaxed if no force is over 0.15 eV/Å. A learned potential proposes how the ions follow a strain or a field, and directions in which it slides are pinned. That can leave one cell's modulus a fifth too high. The moduli are Voigt's averages, an upper bound. Neighbours are counted within 1.32 times the cation's usual distance to its three nearest anions, and their means are over the cations. The mean bond length averages each kind of bond's median. The formation energy is from the elements' crystals and molecules, whose runs had their own cutoff and k-meshes, with no correction. The electrons' responses are plain r²SCAN's. The spectrum is of independent electrons on a finer mesh, with the empty bands raised by HSE06's shift. Tauc's line is fitted where α is 30,000 to 200,000 per cm, and no gap is given where it ends well below the cells' lowest transitions. The index is at 633 nm, from ε∞ in a finite field, with that spectrum's dispersion.", "check_against_measurements": {"summary": "Against measurements on dense films and bulk glasses of oxides and oxynitrides, this method's mean error, and its root-mean-square error in a change, were: density 1% low and 5% (45 cases); Young's modulus 18% low and 21% (29 cases); index 1% high and 3% (34 cases); dielectric constant κ 3% low and 37% (76 cases); Tauc gap 13% low and 23% (31 cases, and 1 with no value). Over amorphous materials of all sorts, they were 1% high and 2% for 50 bond lengths, and 1% high and 13% for 53 coordination numbers. No formation energy or thermal conductivity was compared.", "properties": {"density": {"bar": "met", "least_change_taken_as_resolved": "12%"}, "Young's modulus": {"bar": "missed, with an error in a change of 21% (23% among films), against a bar of 11% and 64% for predicting no change", "least_change_taken_as_resolved": "26%"}, "refractive index": {"bar": "missed, with an error in a change of 4.1% among films, against a bar of 3.5% and 19% for predicting no change", "least_change_taken_as_resolved": "7%"}, "dielectric constant κ": {"bar": "missed, with an error in a change of 37% (45% among films), against a bar of 15% and 90% for predicting no change", "least_change_taken_as_resolved": "57%"}, "Tauc gap": {"bar": "missed, with an error in a change of 23%, against a bar of 9% and 39% for predicting no change", "least_change_taken_as_resolved": "26%"}, "mean bond length": {"bar": "missed, with an error in a change of 2.7% among films, against a bar of 2% and 22% for predicting no change", "least_change_taken_as_resolved": "4%"}, "mean coordination number": {"bar": "missed, with an error in a change of 13% (15% among films), against a bar of 10% and 69% for predicting no change", "least_change_taken_as_resolved": "17%"}}}, "atoms_in_the_cell": {"Al": 22, "Hf": 17, "N": 12, "O": 49}, "density_g_per_cm3": 6.563, "youngs_modulus_gpa": 171.072, "mean_coordination": 5.026, "mean_bond_length_angstrom": 1.969, "formation_energy_ev_per_atom": -3.029, "static_dielectric_constant": 14.035, "refractive_index": 2.012, "tauc_gap_ev": 4.516, "bulk_modulus_gpa": 153.554, "shear_modulus_gpa": 65.08, "electronic_dielectric_constant": 3.92, "hse06_gap_between_levels_at_gamma_ev": 4.434, "failures": [], "structure_from_the_learned_potential": {"cubic_cell_side_angstrom": 10.507, "positions_angstrom": {"Al": [[0.539, 5.904, 8.302], [7.707, 0.479, 9.414], [7.533, 9.958, 1.874], [2.008, 8.609, 7.903], [3.107, 4.516, 9.293], [2.472, 5.067, 6.367], [0.166, 7.501, 5.471], [0.46, 0.494, 2.588], [0.511, 8.714, 10.315], [1.89, 10.131, 5.282], [3.691, 5.413, 3.306], [3.63, 2.283, 5.384], [5.946, 6.092, 8.835], [8.114, 7.445, 0.439], [9.817, 1.23, 0.363], [9.83, 1.812, 7.673], [5.811, 4.452, 6.441], [0.65, 4.029, 0.364], [3.331, 0.838, 2.364], [6.693, 4.59, 3.912], [8.957, 3.194, 1.966], [5.165, 9.425, 0.878]], "Hf": [[0.133, 6.282, 2.657], [5.239, 9.451, 8.32], [7.876, 7.373, 3.823], [9.16, 4.566, 5.889], [2.012, 1.298, 9.017], [8.348, 4.396, 9.284], [6.97, 1.77, 6.368], [8.258, 7.942, 7.746], [2.827, 8.024, 2.979], [1.153, 3.377, 3.581], [5.097, 1.928, 9.698], [4.897, 7.256, 5.974], [3.026, 6.969, 0.023], [5.635, 5.401, 1.127], [5.354, 10.222, 4.513], [5.69, 2.414, 2.323], [8.973, 10.261, 5.005]], "N": [[4.998, 4.178, 3.051], [7.232, 6.005, 10.246], [8.802, 0.98, 6.515], [1.839, 1.619, 2.848], [7.363, 3.68, 5.488], [10.398, 4.275, 2.054], [4.05, 6.67, 1.902], [6.226, 7.476, 7.649], [8.928, 8.381, 5.84], [9.431, 6.117, 4.405], [4.458, 5.648, 9.772], [1.45, 7.329, 9.09]], "O": [[5.587, 10.495, 6.469], [4.388, 8.468, 10.04], [9.44, 0.928, 9.148], [3.444, 2.855, 9.132], [6.011, 8.338, 4.527], [1.918, 4.698, 8.016], [9.053, 7.216, 1.908], [3.317, 9.437, 4.383], [0.269, 10.176, 0.992], [1.443, 9.849, 9.115], [1.433, 7.675, 1.305], [9.216, 6.062, 7.652], [0.858, 2.271, 10.472], [2.764, 0.931, 5.931], [8.372, 9.303, 3.235], [3.698, 8.441, 7.277], [1.178, 8.882, 6.353], [7.362, 9.628, 8.386], [1.961, 5.219, 3.12], [4.202, 1.649, 1.073], [1.021, 1.889, 7.55], [5.015, 2.832, 6.315], [9.654, 1.611, 2.277], [1.015, 7.743, 3.891], [9.282, 8.189, 9.787], [4.392, 1.508, 3.8], [3.539, 6.71, 4.528], [2.636, 3.753, 5.146], [6.233, 5.848, 5.23], [4.211, 5.434, 6.746], [3.909, 0.502, 8.686], [2.17, 4.908, 0.23], [5.946, 0.062, 2.344], [7.099, 0.774, 4.547], [8.173, 0.437, 0.63], [7.46, 3.299, 2.795], [8.742, 3.031, 0.208], [9.209, 3.473, 7.685], [6.801, 1.834, 8.553], [6.802, 8.525, 1.081], [10.312, 3.295, 4.983], [5.903, 3.406, 0.491], [10.239, 5.03, 9.713], [3.587, 9.634, 1.835], [0.988, 6.132, 6.34], [0.37, 10.376, 4.268], [6.924, 5.965, 2.723], [5.871, 0.056, 10.141], [6.577, 4.621, 8.045]]}}, "structure_relaxed_by_dft": {"cubic_cell_side_angstrom": 10.503, "positions_angstrom": {"Al": [[0.538, 5.899, 8.295], [7.702, 0.48, 9.419], [7.519, 9.963, 1.88], [2.011, 8.61, 7.9], [3.106, 4.515, 9.284], [2.474, 5.071, 6.358], [0.15, 7.487, 5.468], [0.466, 0.488, 2.584], [0.515, 8.708, 10.306], [1.888, 10.116, 5.287], [3.68, 5.404, 3.302], [3.624, 2.278, 5.387], [5.952, 6.091, 8.827], [8.114, 7.452, 0.44], [9.814, 1.228, 0.359], [9.836, 1.807, 7.668], [5.813, 4.454, 6.431], [0.647, 4.029, 0.36], [3.337, 0.844, 2.357], [6.683, 4.591, 3.906], [8.956, 3.18, 1.979], [5.155, 9.42, 0.875]], "Hf": [[0.125, 6.278, 2.657], [5.245, 9.453, 8.315], [7.857, 7.38, 3.817], [9.147, 4.57, 5.895], [2.021, 1.304, 9.008], [8.333, 4.373, 9.291], [6.973, 1.771, 6.369], [8.257, 7.944, 7.745], [2.815, 8.01, 2.985], [1.155, 3.376, 3.58], [5.097, 1.934, 9.699], [4.889, 7.254, 5.965], [3.027, 6.965, 0.02], [5.637, 5.399, 1.13], [5.334, 10.228, 4.524], [5.7, 2.409, 2.325], [8.974, 10.262, 4.992]], "N": [[4.992, 4.173, 3.042], [7.237, 6.011, 10.231], [8.801, 0.975, 6.509], [1.841, 1.623, 2.841], [7.352, 3.681, 5.474], [10.393, 4.271, 2.056], [4.051, 6.667, 1.901], [6.23, 7.474, 7.637], [8.91, 8.374, 5.826], [9.424, 6.128, 4.411], [4.461, 5.646, 9.762], [1.438, 7.332, 9.088]], "O": [[5.589, 10.501, 6.478], [4.385, 8.465, 10.033], [9.436, 0.926, 9.14], [3.443, 2.855, 9.128], [5.995, 8.341, 4.518], [1.922, 4.699, 8.009], [9.043, 7.216, 1.912], [3.313, 9.417, 4.39], [0.269, 10.174, 0.99], [1.461, 9.85, 9.119], [1.424, 7.676, 1.308], [9.22, 6.065, 7.635], [0.858, 2.272, 10.458], [2.782, 0.91, 5.936], [8.358, 9.307, 3.236], [3.698, 8.441, 7.27], [1.161, 8.879, 6.36], [7.356, 9.624, 8.393], [1.952, 5.219, 3.105], [4.21, 1.657, 1.073], [1.031, 1.891, 7.532], [5.014, 2.834, 6.302], [9.644, 1.594, 2.289], [1.016, 7.724, 3.905], [9.28, 8.195, 9.783], [4.381, 1.512, 3.805], [3.526, 6.686, 4.536], [2.64, 3.753, 5.134], [6.239, 5.852, 5.218], [4.218, 5.429, 6.738], [3.916, 0.502, 8.692], [2.167, 4.913, 0.221], [5.934, 0.071, 2.356], [7.089, 0.779, 4.556], [8.168, 0.436, 0.633], [7.46, 3.304, 2.802], [8.757, 3.016, 0.22], [9.198, 3.462, 7.684], [6.816, 1.84, 8.561], [6.792, 8.521, 1.092], [10.307, 3.31, 4.979], [5.926, 3.402, 0.493], [10.225, 5.018, 9.701], [3.587, 9.631, 1.839], [0.993, 6.131, 6.338], [0.383, 10.356, 4.261], [6.922, 5.958, 2.713], [5.866, 0.061, 10.143], [6.579, 4.621, 8.036]]}}, "run_times": ["melt and quench on the learned potential PET-MAD-S 1.6 (with VASP's single points, to correct its pressure), 6 runs (98 to 103 atoms): 3,057 to 12,203 s each on 4 vCPUs (AMD EPYC, Intel Xeon).", "r²SCAN+rVV10 relaxation in VASP, 6 runs (98 to 103 atoms): 220 to 1,729 s each on 16 vCPUs (AMD EPYC, Intel Xeon).", "r²SCAN response to a field in VASP, 4 runs (98 to 100 atoms): 705 to 1,611 s each on 16 vCPUs (AMD EPYC, Intel Xeon).", "r²SCAN+rVV10 force constants in VASP, 4 runs (98 to 100 atoms): 471 to 1,119 s each on 16 vCPUs (AMD EPYC).", "r²SCAN+rVV10 elastic constants in VASP, 6 runs (98 to 103 atoms): 749 to 2,364 s each on 16 vCPUs (AMD EPYC, Intel Xeon).", "HSE06 levels in VASP, 4 runs (98 to 100 atoms): 196 to 283 s each on 16 vCPUs (AMD EPYC, Intel Xeon).", "r²SCAN optical spectrum in VASP, 4 runs (98 to 100 atoms): 471 to 690 s each on 16 vCPUs (AMD EPYC, Intel Xeon)."]}